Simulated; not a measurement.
{"formula": "LiAm(CN2)2", "space_group": "P2_1/m", "property": "effective masses", "method": {"name": "r²SCAN without spin–orbit coupling or phonons, as the bare bands' conductivity masses, averaged over each edge's carriers at 300 K", "program": "The DFT code and BoltzTraP2 26.3.1", "known_error": "We have no test on magnets or on bands as narrow as its electrons', whose masses depend strongly on the functional, and whose real carriers often hop as small polarons."}, "notes": ["A carrier's mass is the harmonic mean over directions.", "The distance to the next band is the least at one k-point, among the states within 0.1 eV of the edge.", "A density-of-states mass is that of one band with both spins which would hold as many carriers.", "The moments are held in their order, which a real crystal may have lost at 300 K. Another order, even of nearly the same energy, can halve or double a heavy mass.", "In reality an actinide's 5f bands are much changed by spin–orbit coupling and by correlation, which are left out, so the figures for any edge that is made of them are only a rough guide.", "Coordinates of k are in the reciprocal axes of the conventional cell.", "The remaining notes are on the crystal's structure and ground state.", "Nearly all the compounds of Am from which the hull is built are copies of like elements' compounds, so a missing competing phase is likelier than usual.", "A partly filled 5f shell has several states in r²SCAN, and a calculation can end in one that is up to 0.1 eV per atom above the lowest, with another gap and another ranking of the magnetic orders. In our tests against measurement, r²SCAN bound trivalent americium too weakly, by about 0.8 eV for each Am atom, and tetravalent by 0.4. So it can make americium divalent where it really isn't.", "The ground state's moments on americium are the spins alone, without the orbital moments that spin–orbit coupling brings. In trivalent americium, the usual kind, the orbital moment cancels the spin, so americium may really have no moment.", "r²SCAN puts the filled 5f levels of americium too high and the empty ones too low, so the real gap may be much wider than r²SCAN's.", "With spin–orbit coupling a gap in r²SCAN is usually too narrow, so it needn't be nearer the real one than the gap without.", "r²SCAN can choose the wrong magnetic order, or give one to a crystal that really has none."], "caution": "Some of these results are doubtful; see the notes after them.", "structure": {"cell": {"a": 5.447, "b": 3.605, "c": 10.027, "beta": 100.8}, "sites": [["Li", "2e", 0.0824, 0.25, 0.3513], ["Am", "2e", 0.5289, 0.25, 0.8081], ["C", "2e", 0.7151, 0.25, 0.4707], ["C", "2e", 0.9193, 0.25, 0.1091], ["N", "2e", 0.1441, 0.25, 0.1546], ["N", "2e", 0.6924, 0.25, 0.0682], ["N", "2e", 0.6972, 0.25, 0.3454], ["N", "2e", 0.746, 0.25, 0.5939]], "relaxed_in": "r²SCAN", "starting_structure": "a guess, made by putting other elements into another crystal's structure, with its cell estimated from like compounds, by learned potentials and a fit to DFT's volumes"}, "values": {"electron_mass_mₑ": 6.3, "electron_masses_by_direction_mₑ": {"at 21° from a": 4.3, "along [101]": 5.5, "along b": 15}, "electron_density_of_states_mass_mₑ": 6.9, "effective_density_of_conduction_states_at_300_K_per_cm3": 4.5e+20, "conduction_bottom_at": "near k = (0, 0.3, 0.5)", "distance_to_the_next_conduction_band_of_its_spin_eV": 0.0, "distance_to_the_conduction_bottom_of_the_other_spin_eV": 2.55, "hole_mass_mₑ": 2.4, "hole_masses_by_direction_mₑ": {"at 11° from [10−1]": 1.9, "at 22° from [101]": 2.8, "along b": 2.9}, "hole_density_of_states_mass_mₑ": 1.6, "effective_density_of_valence_states_at_300_K_per_cm3": 5.2e+19, "valence_top_at": "Γ", "distance_to_the_next_valence_band_of_its_spin_eV": 0.0, "distance_to_the_valence_top_of_the_other_spin_eV": 1.03}, "ground_state": {"method": "r²SCAN", "program": "dft", "energy_above_hull_meV_per_atom": 14, "magnetic_order": "ferromagnetic", "kind_of_order_is_decided_in_this_method": false}, "notes_on_the_results": {"notes": ["Spin–orbit coupling, which is left out, takes much of r²SCAN's gap, so the real masses may be far from these, and even several times lighter.", "HSE06 puts the valence top at zone-boundary point k = (0.5, 0, −0.5), so the holes' masses may differ from these.", "The gap of these bands, 0.10 eV, is well under HSE06's, 2.17, so their edges may be other states than the real ones, or have other shapes.", "The remaining notes are on the crystal's structure and ground state.", "The magnetic order is undecided, since the lowest states are too close to rank with confidence.", "The gap depends on the order: in r²SCAN and on the same k-points, another state, with opposed spins and no net moment, has a gap that is 0.14 eV wider."]}, "run_times": {"this_property": ["r²SCAN single point with band energies, 6 runs (16 atoms, 224 k-points, spin-polarised): from 42 s (bands at 1 k-point) to 88 s (bands at 285 k-points) on 16 vCPUs (Intel Xeon), summing to 6.2 min.", "BoltzTraP2, band interpolation and Boltzmann transport (16 atoms, 6 bands, 590 irreducible k-points): 8 s on 4 vCPUs (AMD EPYC).", "Together these used 1.7 vCPU-hours."]}}